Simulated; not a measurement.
{"title": "Diffusion of Sb through Re, by vacancies", "series": ["Guests in Re, on the host's site", "Sb in elemental metals, on the host's site"], "method": "Plane-wave PAW DFT in our DFT code, in a neutral periodic cell of the ideal crystal, of fixed size, at 0 K, with no zero-point energy or spin–orbit coupling. The learned potential PET-OMat-S 1.0 proposed starting structures, and gives none of the values. r²SCAN relaxed them with quicker settings: a 2×2×2 k-mesh, a smearing of 0.2 eV, coarser grids, larger cores for a host's late metals, and plane waves that fade out around 390 eV. r²SCAN's energies are single points at those structures, on a 6×6×5 mesh (interpolated from a coarser one) with that cutoff at 450 eV and a search for lower electronic and magnetic states, and are extrapolated from a smearing of 0.1 eV to none. PBEsol, RPBE and optB86b-vdW gave single points on the coarse mesh, with spin only where r²SCAN has moments and with those structures stretched to each one's own lattice, and take r²SCAN's correction for the mesh.", "search": "The potential found 7 forms and tried 30 paths between them. r²SCAN then made 8 relaxations, screened the saddles that could matter by single points, and made 8 climbing-image elastic bands, from bent starts. No saddle's vibrations were calculated. The search allows one vacancy, within 5.0 Å of the guest, and at most one host atom on a wrong site, so it leaves out clusters of vacancies. This is diffusion through the perfect lattice, while in a real film grain boundaries are often much faster.", "definitions": "The migration barrier is the highest saddle of the lowest path found on which the guest can travel without end, over the defect's lowest form. The pair has to travel as a whole, so the vacancy must also get round the guest, or leave it and come back. A binding energy is positive where the two attract. The activation energies are the highest saddle over the lone guest on its site, with and without the cost of making the vacancy, and hold at low temperature while few guests are paired. But where a vacancy costs less than the binding energy, most guests on these sites are paired in equilibrium, so the one with equilibrium vacancies counts from the pair, and equals the migration barrier. Clusters aren't allowed for. A guest that prefers another sort of site has to pay that difference too. A removed host atom joins the host. A relaxation volume is by how much the defect would swell the crystal at a fixed shape (which the bulk modulus also assumes), and directions are on the conventional cell's three axes.", "known_errors": "Against measurements, the main method's activation energies were 7% off on average (0.23 eV, and at worst 32% too low, for Pt in Pt) for self-diffusion in 9 metals, and 6% off on average (0.22 eV, and at worst 17% too high, for Al in Zr) for 14 solutes in Ni, W, Ti and Zr. Differences between guests in one host were off by 0.28 eV, which is 74% of their mean size, and 10 of the 11 over 0.3 eV had the right sign. That misses our mark for the differences. The barrier wasn't checked apart from the other terms. In tests, a final mesh 1.6 times as dense moved 9 barriers by 0.01 eV on average (0.4% of their size, and 0.03 eV at most), and 21 vacancies' formation energies by 0.03 eV on average (1.4% of their size, and 0.13 eV at most). Cells of twice the size moved 14 barriers by 0.09 eV on average (3.0% of their size, and 0.39 eV at most), and 12 vacancies' formation energies by 0.07 eV on average (2.3% of their size, and 0.29 eV at most). VASP in our DFT code's place moved 7 barriers by 0.01 eV on average (0.3% of their size, and 0.02 eV at most), and 4 vacancies' formation energies by 0.01 eV on average (0.3% of their size, and 0.02 eV at most). The search can miss a lower path or form. Of 53 routes that a test searched again, twice as hard and with other potentials, 4 ended with a saddle or a resting form over 0.1 eV lower, and 2 with one that much higher, by up to 23% of the barrier. Binding energies are less sure in proportion. The denser mesh moved 7 of them by 0.03 eV on average (9% of their size, and 0.06 eV at most), and the larger cells moved 10 by 0.04 eV (10%, and 0.14 eV at most).", "host": {"name": "Re", "structure": "hexagonal close-packed", "space_group": "P6_3/mmc (194)", "r²SCAN lattice constants, Å": [2.759, 2.759, 4.46], "r²SCAN bulk modulus, GPa": 387, "supercell": "96 sites, at least 11.04 Å from their images"}, "values": {"migration barrier, eV": {"r²SCAN": 2.06, "PBEsol": 2.13, "RPBE": 1.97, "optB86b-vdW": 2.06}, "vacancy's formation energy, eV": {"r²SCAN": 3.25, "PBEsol": 3.49, "RPBE": 3.13, "optB86b-vdW": 3.33}, "activation energy with equilibrium vacancies, eV": {"r²SCAN": 4.69, "PBEsol": 4.95, "RPBE": 4.46, "optB86b-vdW": 4.73}, "binding energy of the lowest pair, eV": {"r²SCAN": 0.62, "PBEsol": 0.67, "RPBE": 0.63, "optB86b-vdW": 0.66}, "activation energy at a fixed concentration of vacancies, eV": {"r²SCAN": 1.44, "PBEsol": 1.46, "RPBE": 1.33, "optB86b-vdW": 1.39}, "r²SCAN binding energy of a pair 4.77 Å apart, partly with the quicker settings, eV": 0.04, "the path's highest hop that moves the guest": {"in which": "the guest moves 2.48 Å", "its top over the lowest pair, eV": {"r²SCAN": 1.02, "PBEsol": 1.0, "RPBE": 0.9, "optB86b-vdW": 0.92}}, "directions": "That barrier is for travel along [0 0 1] or any equivalent. A vacancy that goes further than 5.0 Å from the guest wasn't tried, and might open more directions at that barrier.", "migration barrier in all three dimensions (an upper bound), eV": {"r²SCAN": 2.09, "PBEsol": 2.16, "RPBE": 2.01, "optB86b-vdW": 2.09}, "agreement": "r²SCAN, PBEsol, RPBE and optB86b-vdW put the migration barrier from 1.97 to 2.13 eV, a spread of 8% of r²SCAN's value."}, "rates": {"about": "Each is log₁₀ of a rate in s⁻¹, as ν exp(−E/kT) with that functional's energy. ν is 2.8 THz, the frequency in a sine-shaped well of the limiting hop's r²SCAN height, length and mass. That leaves out the entropy and the number of equivalent hops, which can add two or more decades, and an error of 0.1 eV is 0.75 decades at 400 °C.", "one pair's passages over the highest saddle": {"100 °C": {"r²SCAN": -15.4, "PBEsol": -16.3, "RPBE": -14.1, "optB86b-vdW": -15.3}, "400 °C": {"r²SCAN": -3.0, "PBEsol": -3.5, "RPBE": -2.3, "optB86b-vdW": -3.0}, "800 °C": {"r²SCAN": 2.8, "PBEsol": 2.4, "RPBE": 3.2, "optB86b-vdW": 2.8}}, "one guest atom's, with equilibrium vacancies": {"100 °C": {"r²SCAN": -50.9, "PBEsol": -54.4, "RPBE": -47.8, "optB86b-vdW": -51.4}, "400 °C": {"r²SCAN": -22.7, "PBEsol": -24.6, "RPBE": -21.0, "optB86b-vdW": -23.0}, "800 °C": {"r²SCAN": -9.6, "PBEsol": -10.8, "RPBE": -8.5, "optB86b-vdW": -9.8}}}, "the lowest form, in r²SCAN": {"form": "The guest is on a site of Re, 0.13 Å from its centre. Empty site: Re (2.6 Å from the guest).", "guest's nearest atoms' distances, Å": {"Re": [2.76, 2.76, 2.77, 2.77, 2.79, 2.79, 2.86, 2.86, 2.89, 2.89, 2.91]}, "guest's Bader charge, e": 0.06, "guest's Bader volume, Å³": 17.6, "guest's moment, μB": 0.0, "relaxation volume, Å³": 0.0, "atoms around the guest (x y z from it, Å)": "Re 2.76 0.00 -0.10; Re 1.38 -2.39 -0.10; Re -1.47 -0.76 2.22; Re -0.08 1.65 2.22; Re 1.33 2.45 -0.09; Re -1.46 -2.37 -0.09; Re -1.44 2.46 -0.12; Re -2.85 0.02 -0.12; Re -0.06 1.63 -2.39; Re -1.44 -0.76 -2.39; Re 1.34 -0.77 -2.47"}, "the highest saddle, in r²SCAN": {"on a hop in which": "an atom of Re moves 2.7 Å", "that atom's nearest atoms' distances, Å": {"Re": [2.47, 2.53, 2.54, 2.57, 2.89, 2.95, 2.97, 3.01]}, "guest's nearest atoms' distances, Å": {"Re": [2.75, 2.77, 2.79, 2.79, 2.79, 2.81, 2.83, 2.85, 2.86, 2.88, 2.88, 3.57]}, "guest's Bader charge, e": 0.08, "guest's Bader volume, Å³": 17.1, "guest's moment, μB": 0.0, "relaxation volume, Å³": 2.0, "atoms around the guest (x y z from it, Å)": "Re -0.05 1.60 2.24; Re 1.39 -2.39 -0.04; Re 1.34 2.45 -0.06; Re -1.49 -0.79 2.22; Re -1.45 -2.39 -0.04; Re 2.81 0.04 -0.19; Re -1.44 2.44 -0.10; Re -2.85 0.00 -0.11; Re 1.34 -0.79 -2.40; Re -1.44 -0.78 -2.37; Re -0.05 1.62 -2.38"}, "path": {"about": "Energies here are r²SCAN's with the quicker settings, over form A, which is the lowest with the final ones. These hops can be repeated without end, and each round advances the guest by 2.23 Å along [0 0 1] on average.", "forms": {"A": {"energy, eV": 0.0, "form": "The guest is on a site of Re, 0.13 Å from its centre. Empty site: Re (2.6 Å from the guest)."}, "B": {"energy, eV": 0.58, "form": "The guest is on a site of Re, 0.01 Å from its centre. Empty site: Re (4.8 Å from the guest)."}, "C": {"energy, eV": 0.05, "form": "The guest is on a site of Re, 0.09 Å from its centre. Empty site: Re (2.7 Å from the guest)."}}, "hops": [{"from": "A", "to": "B", "in which": "an atom of Re moves 2.7 Å", "top, eV": 2.14}, {"from": "B", "to": "C", "in which": "an atom of Re moves 2.61 Å", "top, eV": 1.99}, {"from": "C", "to": "B", "in which": "an atom of Re moves 2.61 Å", "top, eV": 1.99}, {"from": "B", "to": "A", "in which": "an atom of Re moves 2.7 Å", "top, eV": 2.14}, {"from": "A", "to": "A", "in which": "the guest moves 2.48 Å", "top, eV": 1.01}]}, "run_times": ["r²SCAN relaxation of the perfect supercell, in our DFT code (96 atoms): 49 s on 16 vCPUs (AMD EPYC).", "r²SCAN single points at the full cutoff, on the fine mesh with a search for lower electronic states, and on the coarse mesh, in our DFT code, 2 runs (95 to 96 atoms): 520 to 532 s each on 16 vCPUs (AMD EPYC).", "single points in PBEsol, RPBE, optB86b-vdW, in our DFT code, 2 runs (95 to 96 atoms): 114 to 126 s each on 8 vCPUs (AMD EPYC).", "relaxations of a reference crystal or molecule in each functional, in our DFT code, 4 runs (2 to 6 atoms): 7 to 57 s each on 8 vCPUs (AMD EPYC).", "a search for forms and paths with the learned potential PET-OMat-S 1.0, which only proposes structures (95 atoms): 144 s on 8 vCPUs (Intel Xeon).", "a stretch of the search for the lowest path, which is many r²SCAN relaxations and elastic bands, in our DFT code (95 atoms): 181 s on one H100.", "r²SCAN single points at the full cutoff, on the fine mesh with a search for lower electronic states, and on the coarse mesh, in our DFT code, 7 runs (95 to 96 atoms): 33 to 44 s each on one H100.", "single points in PBEsol, RPBE, optB86b-vdW, in our DFT code, 2 runs (95 to 96 atoms): 10 to 44 s each on one H100.", "a search for single sites' forms with the learned potential PET-OMat-S 1.0, which only proposes structures, 2 runs (95 to 96 atoms): 34 to 129 s each on 4 vCPUs (AMD EPYC).", "r²SCAN relaxations of one site, in our DFT code, 2 runs (95 to 96 atoms): 41 to 84 s each on 8 vCPUs (AMD EPYC, AMD EPYC 9755)."]}